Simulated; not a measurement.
{"formula": "InP", "space_group": "F-43m", "property": "second-order optical susceptibility", "method": {"name": "r²SCAN perturbation theory to third order, for the electrons at low frequency with the ions held, on the structure from r²SCAN+rVV10", "program": "The DFT code, with our own scripts for the figures over directions", "known_error": "In our tests on CdTe, ZnGeP₂, GaAs and ZnO, whose gaps in r²SCAN are under 1.5 eV, the largest entries were 1.2, 1.2, 1.35 and 3.2 times those measured with infrared light (ZnO's by Zu et al., arXiv:2304.14532), and a smaller entry was far rougher."}, "notes": ["The response has local fields but no excitons, and keeps r²SCAN's own gap, which is about 1.1 eV on its k-mesh, though a mesh can miss the band edges.", "d is half of χ⁽²⁾, in Voigt's notation with x, y and z along a, b and c. Symmetry, and Kleinman's at low frequency, gives the entries that aren't listed, and all change sign in the inverted crystal.", "A powder's d is Kurtz and Perry's root mean square over orientations, which ignores phase matching. The largest d is a size, without its sign.", "A direction in square brackets is a lattice vector's."], "caution": "The crystal's structure or ground state is in some doubt; see the notes after the results.", "values": {"powder_d_pm_per_V": 62.2, "largest_d_with_pump_and_harmonic_polarised_alike_pm_per_V": 84.9, "light_polarised_for_that_d": "along [111]", "d_pm_per_V": {"d14": 73.6}, "refractive_index": 3.102, "miller_ratio_pm_per_V": 0.097}, "measured": ["Measured: refractive index 3.05 (at 10000 nm).", "Measured: refractive index 3.21 (typical value).", "Measured: refractive index 3.4."], "structure": {"cell": {"a": 5.886}, "sites": [["In", "4a", 0, 0, 0], ["P", "4c", 0.25, 0.25, 0.25]], "relaxed_in": "r²SCAN+rVV10", "starting_structure": "a measured one from the Crystallography Open Database"}, "ground_state": {"method": "r²SCAN+rVV10", "program": "dft", "energy_above_hull_meV_per_atom": 0, "magnetic_order": "none"}, "notes_on_the_results": {"notes": ["Miller's ratio is the powder's d over the cube of the mean linear susceptibility. The run bounds its own numerical error at 0.07 pm/V in an entry of d.", "The remaining notes are on the crystal's structure and ground state.", "At its size, the gap in r²SCAN+rVV10 is typically 20 to 40% too narrow, by our tests, and can be under half the real one."]}, "run_times": {"this_property": ["r²SCAN DFPT Raman tensors and χ⁽²⁾ with their ground state (2 atoms, 6×6×6 k-mesh, 8×8×8 k-mesh for the field's response in a reduced basis): 44 s on 16 vCPUs (Intel Xeon)."]}}